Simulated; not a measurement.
{"formula": "MgHfPt4Si2", "space_group": "Amm2", "property": "orbital make-up of the electronic states", "method": {"name": "r²SCAN, with Löwdin's projections of the states", "program": "our DFT code", "known_error": "In our tests on 61 crystals, our DFT code and VASP agreed within 0.05 eV on a centre and 1 point on a share nine times in ten, but another choice of orbitals often changes a share by 10 to 60% of itself, and typically moves a centre by 0.1 eV, or by 0.3 for an early metal's d and 0.7 for a metal's p."}, "notes": ["Our DFT code projects the states on free atoms' orbitals, made orthogonal by Löwdin's method, and our own script averages over energy, so counts and shares are approximate.", "A shell's centre is the mean energy of the middle 80% of its filled states, over all its element's atoms, and its marks are the means around their 10% and 90% points. Its count includes its share of the bonds, so a formally empty shell has one too.", "Energies are from the Fermi level, and states are counted down to −12 eV, or −17 for Hf 5d and Si 3p. A shell may have gaps between its marks, so its centre is a mean and needn't be a level. Weight in a distant band can pull a mark far out, and the centre too.", "Densities of states are of both spins, and are converged to about 5%, except beside narrow peaks and in dips. Those at the Fermi level are averaged over about 0.1 eV, so beside a steep edge they take in its tail.", "The rest of the states lies in shells that aren't named, such as most elements' outer s, or in no orbital, as between the atoms. Most metals' empty p shells aren't projected on, so their neighbours' counts and shares take in part of that weight.", "These states are calculated without spin–orbit coupling, which would split Hf 5d and Pt 5d."], "values": {"filled_shells": {"Hf 5d": {"electrons_per_atom": 3.0, "centre_eV": -3.48, "lower_mark_eV": -7.4, "upper_mark_eV": -0.7}, "Pt 5d": {"electrons_per_atom": 9.0, "centre_eV": -4.27, "lower_mark_eV": -6.5, "upper_mark_eV": -2.0}, "Si 3p": {"electrons_per_atom": 3.0, "centre_eV": -5.08, "lower_mark_eV": -7.7, "upper_mark_eV": -1.0}}, "states_at_the_fermi_level_per_eV_per_atom": 0.22, "mean_states_per_eV_per_atom_in_ranges_from_the_fermi_level": {"−1.5 to 0 eV": 0.34, "−0.3 to 0 eV": 0.23, "0 to 0.3 eV": 0.28, "0 to 1.5 eV": 0.38}, "shares_at_the_fermi_level_percent": {"Si 3p": 30, "Pt 5d": 30, "Hf 5d": 20, "the rest": 20}, "states_at_the_fermi_level_per_eV_per_atom_of_its_element": {"Hf 5d": 0.34, "Pt 5d": 0.13, "Si 3p": 0.26}}, "structure": {"cell": {"a": 6.956, "b": 3.646, "c": 9.935}, "sites": [["Mg", "2a", 0, 0, 0], ["Hf", "2b", 0.5, 0, 0.0872], ["Pt", "4c", 0.2055, 0, 0.6769], ["Pt", "4c", 0.2969, 0, 0.4011], ["Si", "2a", 0, 0, 0.2749], ["Si", "2b", 0.5, 0, 0.8075]], "relaxed_in": "r²SCAN", "starting_structure": "a calculated one from the Open Quantum Materials Database"}, "ground_state": {"method": "r²SCAN", "program": "our DFT code", "energy_above_hull_meV_per_atom": 28, "magnetic_order": "none"}, "notes_on_the_results": {"notes": ["Within 1.5 eV of the Fermi level the density of states, per eV and atom and averaged over about 0.1 eV, is highest (0.58) at the lower end of that range. Within 1.5 eV of the Fermi level it is lowest (0.21) at −0.05 eV."]}, "run_times": {"this_property": ["Our DFT code, r²SCAN single point with density of states (8 atoms, 500 k-points, 3,610-point k-mesh for the density of states): 44 s on 16 vCPUs (AMD EPYC)."]}}